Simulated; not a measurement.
{"formula": "RbK5F6", "space_group": "C2/m", "property": "refractive index and optical absorption", "method": {"name": "r²SCAN by independent particles, moved to HSE06's gap, without excitons, local fields, phonons or spin–orbit coupling", "program": "dft", "known_error": "In our tests on 54 crystals with direct gaps over 1.2 eV, it missed the refractive index measured below the gap by 3% on average, while Abbe numbers were about a quarter too high, and absorption near the edge was often only half the measured."}, "notes": ["The onsets rest on HSE06's gap, which is too narrow in such halides, and leave out excitons, which lower a real edge and so take back part of that error. In our tests on five, that gap lay from 1.5 eV under the measured edge of absorption to 0.3 above it.", "The remaining notes are on the crystal's structure and ground state.", "The gap of a halide in r²SCAN is typically 25 to 35% too narrow, by our tests."], "values": {"refractive_index_at_long_wavelengths": 1.4, "electronic_permittivity": 1.96, "refractive_index_at_589_nm": 1.41, "birefringence_at_long_wavelengths": 0.0, "birefringence_at_589_nm": 0.0, "abbe_number": 99, "onset_of_direct_absorption_at_1_per_μm_eV": 8.16, "onset_above_band_gap_eV": 0.02, "onset_of_direct_absorption_at_10_per_μm_eV": 8.91, "direct_absorption_at_589_nm_per_μm": 0, "efficiency_of_an_ideal_solar_cell_0.5_μm_thick_by_direct_absorption_percent": 0.0}, "structure": {"cell": {"a": 6.584, "b": 11.402, "c": 6.582, "beta": 109.49}, "sites": [["Rb", "2a", 0, 0, 0], ["K", "2d", 0, 0.5, 0.5], ["K", "4g", 0, 0.3334, 0], ["K", "4h", 0, 0.1663, 0.5], ["F", "4i", 0.2573, 0, 0.7441], ["F", "8j", 0.2438, 0.3285, 0.7461]], "relaxed_in": "r²SCAN", "starting_structure": "a calculated one from the Alexandria database"}, "ground_state": {"method": "r²SCAN", "program": "dft", "energy_above_hull_meV_per_atom": 4, "magnetic_order": "none"}, "notes_on_the_results": {"notes": ["Every transition is moved up by 1.34 eV, which makes the least direct gap 8.14 eV, as in HSE06. That is also its band gap, to within 0.02 eV.", "The transition across r²SCAN's least direct gap, at Γ, is allowed: its Kane energy 2|p|²/m is 4.36 eV, as a mean over polarisations. That is summed over the 3 transitions within about 0.03 eV of the lowest.", "The polarisations' onsets lie close together: their spread, from where one reaches 1 per μm to where all do, is 0.01 eV.", "Up to 15 eV, the mean ε₂, smoothed by 0.1 eV, has peaks of 1.6 at 12.3 eV and 1.5 at 14.0 eV."]}, "run_times": {"this_property": ["HSE06 single point with band energies (12 atoms, 3×3×3 k-mesh, bands at 5 k-points): 19 s on 16 vCPUs (Intel Xeon).", "r²SCAN single point with independent-particle optics (12 atoms, 80 k-points, 101 bands, k·p interpolation between the k-points): 59 s on 4 vCPUs (Intel Xeon).", "r²SCAN single point with independent-particle optics (12 atoms, 80 k-points, 1 k-point for the optics, 33 empty bands): 31 s on 4 vCPUs (Intel Xeon).", "Together these used 11 vCPU-minutes."]}}